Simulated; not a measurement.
{"formula": "Ni2NbSb", "space_group": "P6_3/mmc", "property": "electric field gradients and quadrupole couplings", "method": {"name": "r²SCAN", "program": "our DFT code", "known_error": "In our tests on 74 crystals, 83 quadrupole couplings of various elements lay typically 10% from the measured ones, and within 25% four times in five, though small ones can be far off."}, "notes": ["The gradients are for atoms at rest. Vzz is the tensor's principal value of largest size. A coupling is the size of eQVzz/h, for the isotope's tabulated quadrupole moment Q (Stone, IAEA, INDC(NDS)-0833, 2021).", "Spin–orbit coupling is left out, which can move the gradients at and beside Sb. In our tests it moved some heavy elements' by next to nothing, and Bi's in Bi₂Se₃ by over half.", "The gradient at Ni is less sure than the known error says. In our repeats of gradients over 0.3 × 10²¹ V/m² that passed our other checks, our DFT code's and VASP's sizes differed by over a quarter at 17 of 48 sites of Ni and 12 of 44 of Ir, against 4% of all others."], "caution": "Some of these results are doubtful; see the notes after them.", "values": {"sites": {"Ni": {"Vzz_1e21_V_per_m2": -0.64, "asymmetry": 0.0, "isotope": "61Ni", "quadrupole_coupling_size_MHz": 2.49, "highest_NQR_line_MHz": 1.25}, "Nb": {"Vzz_1e21_V_per_m2": -3.01, "asymmetry": 0.0, "isotope": "93Nb", "quadrupole_coupling_size_MHz": 23.3, "highest_NQR_line_MHz": 3.88}, "Sb": {"Vzz_1e21_V_per_m2": 0.33, "asymmetry": 0.0, "Vzz_axis": "along c", "isotope": "121Sb", "quadrupole_coupling_size_MHz": 4.33, "highest_NQR_line_MHz": 1.3}}}, "structure": {"cell": {"a": 4.142, "c": 8.021}, "sites": [["Ni", "4f", "1/3", "2/3", 0.5997], ["Nb", "2c", "1/3", "2/3", 0.25], ["Sb", "2a", 0, 0, 0]], "relaxed_in": "r²SCAN", "starting_structure": "a calculated one from the Alexandria database"}, "ground_state": {"method": "r²SCAN", "program": "our DFT code", "energy_above_hull_meV_per_atom": 86, "magnetic_order": "none"}, "notes_on_the_results": {"notes": ["By Löwdin's projections, Sb's p orbital along the axis of Vzz holds 1.25 electrons, and the two across it 1.24 each on average. These counts move charge from anions to cations, so they compare only between sites with like neighbours, and to about 0.03 electron. In our tests an imbalance of under 0.2 electron followed the gradient poorly.", "At Ni and Nb, a coarser mesh of k-points may change the gradient by up to a quarter, or by 0.04 × 10²¹ V/m² where it is small."]}, "run_times": {"this_property": ["Our DFT code, r²SCAN single point with electric field gradients (8 atoms, 4,000 k-points): 19 s on 16 vCPUs (Intel Xeon).", "Our DFT code, r²SCAN single point with electric field gradients (8 atoms, 1,800 k-points): 23 s on 4 vCPUs (AMD EPYC).", "Our DFT code, r²SCAN single point (8 atoms, 864 k-points): 20 s on 4 vCPUs (AMD EPYC).", "Together these used 7.9 vCPU-minutes."]}}